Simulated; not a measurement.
{"formula": "ErNiB4", "space_group": "Pbam", "property": "electric field gradients and quadrupole couplings", "method": {"name": "r²SCAN", "program": "our DFT code", "known_error": "In our tests on 74 crystals, 83 quadrupole couplings of various elements lay typically 10% from the measured ones, and within 25% four times in five, though small ones can be far off."}, "notes": ["The gradients are for atoms at rest. Vzz is the tensor's principal value of largest size. A coupling is the size of eQVzz/h, for the isotope's tabulated quadrupole moment Q (Stone, IAEA, INDC(NDS)-0833, 2021). A site's number counts its element's sites in the structure's order.", "The gradient at Ni is less sure than the known error says. In our repeats of gradients over 0.3 × 10²¹ V/m² that passed our other checks, our DFT code's and VASP's sizes differed by over a quarter at 17 of 48 sites of Ni and 12 of 44 of Ir, against 4% of all others.", "In our tests on five metals of lanthanides with 4f in the core, each relaxed in both codes, our DFT code's and VASP's gradients at atoms other than the lanthanide and Pt differed by up to a quarter, and small ones and their asymmetries by more.", "Any hyperfine field from the 4f moments of Er is left out.", "The remaining notes are on the crystal's structure and ground state.", "A real form can lie above another if it is made at high pressure or temperature. DFT can also misrank two forms, as r²SCAN puts rutile above anatase, and hcp Co above bcc.", "Er is calculated as trivalent, with its 4f electrons held in the core, so their moment and levels are left out. Its PAW file is pslibrary's, regenerated with an added f projector that was set by agreement with VASP."], "caution": "Some of these results are doubtful; see the notes after them.", "structure": {"cell": {"a": 5.868, "b": 11.383, "c": 3.379}, "sites": [["Er", "4g", 0.1271, 0.1502, 0], ["Ni", "4g", 0.1335, 0.4117, 0], ["B", "4h", 0.0217, 0.6911, 0.5], ["B", "4h", 0.1133, 0.5471, 0.5], ["B", "4h", 0.1377, 0.9669, 0.5], ["B", "4h", 0.2153, 0.815, 0.5]], "relaxed_in": "r²SCAN", "starting_structure": "a calculated one from the Materials Project"}, "values": {"sites": {"Er": {"Vzz_1e21_V_per_m2": null}, "Ni": {"Vzz_1e21_V_per_m2": 2.98, "asymmetry": 0.3, "isotope": "61Ni", "quadrupole_coupling_size_MHz": 11.7, "highest_NQR_line_MHz": 5.92}, "B1": {"Vzz_1e21_V_per_m2": 1.1, "asymmetry": 0.57, "Vzz_axis": "along c", "isotope": "11B", "quadrupole_coupling_size_MHz": 1.08, "highest_NQR_line_MHz": 0.566}, "B2": {"Vzz_1e21_V_per_m2": 1.52, "asymmetry": 0.02, "Vzz_axis": "along c", "isotope": "11B", "quadrupole_coupling_size_MHz": 1.49, "highest_NQR_line_MHz": 0.745}, "B3": {"Vzz_1e21_V_per_m2": 1.15, "asymmetry": 0.44, "Vzz_axis": "along c", "isotope": "11B", "quadrupole_coupling_size_MHz": 1.13, "highest_NQR_line_MHz": 0.581}, "B4": {"Vzz_1e21_V_per_m2": 1.07, "asymmetry": 0.31, "Vzz_axis": "along c", "isotope": "11B", "quadrupole_coupling_size_MHz": 1.05, "highest_NQR_line_MHz": 0.532}}}, "ground_state": {"method": "r²SCAN", "program": "our DFT code", "energy_above_hull_meV_per_atom": 37, "magnetic_order_without_4f_moments": "none"}, "notes_on_the_results": {"notes": ["In 10²¹ V/m², Vzz comes out as +2.26 (asymmetry 0.53) at Er. That isn't given as a value, since the 4f electrons are frozen as a round shell, which leaves out their own gradient.", "By Löwdin's projections, B1's p orbital along the axis of Vzz holds 0.85 electrons, and the two across it 0.89 each on average; B2's p orbital along the axis of Vzz holds 0.83 electrons, and the two across it 0.90 each on average; B3's p orbital along the axis of Vzz holds 0.84 electrons, and the two across it 0.89 each on average. These counts move charge from anions to cations, so they compare only between sites with like neighbours, and to about 0.03 electron. In our tests an imbalance of under 0.2 electron followed the gradient poorly.", "At Ni, a coarser mesh of k-points may change the gradient by up to a quarter, or by 0.04 × 10²¹ V/m² where it is small.", "The remaining notes are on the crystal's structure and ground state.", "The crystal lies 37 meV per atom above another structure of this formula, a measured one (COD 1511732) in space group I4/mmm."]}, "run_times": {"this_property": ["Our DFT code, r²SCAN single point with electric field gradients, 2 runs (24 atoms): 14 s (360 k-points) and 28 s (832 k-points) on 16 vCPUs (AMD EPYC).", "Our DFT code, r²SCAN single point (24 atoms, 360 k-points): 21 s on 16 vCPUs (AMD EPYC).", "Together these used 17 vCPU-minutes."]}}